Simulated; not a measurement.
{"step": "Si• + HCl → Si–Cl + H", "site": "a dangling bond on Si, backed by two Si and one O", "place": "0.6 Å into the Si from interface 2, the lower (001) face of Si under HfSiO₄", "stack": "HfSiO₄ on Si(001)", "series": ["a molecule that passivates one dangling bond and frees an H atom (at H120, a dangling bond on Si, backed by two Si and one O) in a stack of HfSiO₄ on Si(001), by the molecule", "the step X• + HCl → X–Cl + H (X is the site's own atom), at the dangling bonds in a stack of HfSiO₄ on Si(001)"], "model": "The clean cell has 234 atoms and is 10.9 × 10.9 Å in the plane. It repeats 17 Å of Si and 16 Å of amorphous HfSiO₄, with no vacuum. The cell is a periodic stack of 17 Å of Si(001), at its own r²SCAN lattice in the plane, and 16 Å of amorphous HfSiO₄, of about 5.5 g/cm³. The channel's two faces have 24 Si–O and 4 Si–H bonds, and 2 Si–Si between their own atoms. The film has just enough oxygen to close every shell. The learned potentials NEP89 and PET-MAD melted the film and cooled it over about 160 ps, with restraints that kept the faces' chosen bonds, the layers and a small dipole, and kept it from crystallising. It was chosen from several such quenches for a clean gap and a weak field in the channel, in r²SCAN. r²SCAN made and undid 24 defects in it, to let it settle, and relaxed its atoms and its period. A real interface has many local structures, and this is only one model.", "method": "Plane-wave PAW DFT in our DFT code, with waves that fade out about a cutoff of 510 eV and end at 561, the one k-point (¼, ¼, ¼) and 0.01 eV of Gaussian smearing. A model of springs sketched routes for this step, with its possible partners and the sides from which they meet. PET-MAD and another learned potential followed those, and proposed 8 routes. The meta-GGA r²SCAN took a single point at each one's top, and relaxed the ends of the lowest 5, with all atoms free in a fixed lattice. It ran a climbing-image nudged elastic band of five inner images on 2 of them, and the one with about the lowest top is given, with a preference for the named bonds and for low ends. The values in the screened hybrid HSE06, the double range-separated hybrid HISS, the long-range corrected hybrid LC-ωPBE, r²SCAN+rVV10 and the GGA RPBE are single points on r²SCAN's structures. The periodic images of each stage's fitted dipole are removed by this study's own model of layered dielectrics. Every functional's start, top and end were solved with a search for lower electronic states. This is one step at one site of one model, and another mechanism can be lower. The energies have no vibrations, tunnelling or temperature.", "known_errors": "Against 10 measured activation energies of H₂'s reaction with dangling bonds and of the H's loss, with zero-point terms, HSE06 was 0.35 eV off on average (16% of their size). That missed our marks, but beat predicting no change between like cases. The others' mean misses were: HISS 0.36 eV (17%), r²SCAN 0.39 eV (18%). At the Si and Ge of a channel, its barriers counted from H₂ in the gas were on average 0.33 eV too low (21%), and its energies to free an H atom 0.48 eV too high (18%). Some of the measured barriers count from H₂ dissolved in the oxide, which could move that first error by 0.1 eV (6%) either way. Those are all in Si, SiGe, SiC or SiO₂, and no other material's, passivant's or step's energy was checked. In 162 cases drawn at random, a wider search from another seed found a top over 0.1 eV lower in r²SCAN for 11, by up to 1.05 eV (65% of its barrier). In 124 cases, VASP's r²SCAN barrier on the same structures differed by 0.01 eV on average (0.9%). A site alone was relaxed once from the clean stack's structure, with no search for lower forms. ", "notes": ["In r²SCAN the H that is given off ends bonded to Si21, and not as a free atom.", "In r²SCAN the program warned that an end may lie above its minimum, which would make the barrier from it too low.", "In r²SCAN the top still has the start's bonds unstretched. They change between other images, where a top of their own wasn't climbed, and could be higher.", "In r²SCAN the path dips at least 0.07 eV under its end on that side of the top, so the barrier from that dip is higher.", "The hybrids' values are single points on r²SCAN's path.", "In HSE06, HISS, LC-ωPBE, r²SCAN, r²SCAN+rVV10 and RPBE the top has an electron in the stack's own bands, or on atoms further from the site. Its energy then may depend on this thin cell, so no barrier or reaction energy uses it."], "conventions": "The reaction energy is the end's less the start's. Each is this route's own local minimum, with the reactants or the products side by side, and their lowest form can lie well under it. Atoms keep their numbers in the clean stack, but for added ones and the site's own H, which follow those, and z runs across the layers. Each near atom is given in one periodic image, so a bond may cross the cell's edge. An IAO charge is an atom's charge in our DFT code's intrinsic atomic orbitals.", "bonds_in_r²SCAN": {"broken": ["Cl235–H236"], "formed": ["Si2–Cl235", "Si21–H236", "Hf145–O210"]}, "reaction_energy_eV": {"HSE06": -0.27, "HISS": -0.24, "LC-ωPBE": -0.18, "r²SCAN": -0.29, "r²SCAN+rVV10": -0.27, "RPBE": -0.27}, "eV over the neutral dangling bond alone and HCl in the gas": {"start": {"HSE06": 0.82, "HISS": 0.79, "LC-ωPBE": 0.82, "r²SCAN": 0.6, "r²SCAN+rVV10": 0.29, "RPBE": 1.44}, "end": {"HSE06": 0.55, "HISS": 0.55, "LC-ωPBE": 0.64, "r²SCAN": 0.31, "r²SCAN+rVV10": 0.02, "RPBE": 1.17}}, "eV over the neutral passivated site alone and a free H atom": {"start": {"HSE06": -0.11, "HISS": -0.01, "LC-ωPBE": 0.07, "r²SCAN": -0.25, "r²SCAN+rVV10": -0.33, "RPBE": -0.13}, "end": {"HSE06": -0.38, "HISS": -0.25, "LC-ωPBE": -0.12, "r²SCAN": -0.55, "r²SCAN+rVV10": -0.6, "RPBE": -0.4}}, "reaction_energy_between_the_separated_parts_eV": {"HSE06": 0.93, "HISS": 0.8, "LC-ωPBE": 0.75, "r²SCAN": 0.86, "r²SCAN+rVV10": 0.62, "RPBE": 1.57}, "agreement_of_the_functionals": {"all_give_the_reaction_energy_one_sign": true}, "paths": {"r²SCAN": {"distance_along_it_angstrom": [0.0, 1.23, 2.32, 3.44, 4.59, 5.26, 6.46], "uncorrected_energy_eV": [0.0, 0.11, 0.34, 0.79, -0.36, -0.29, -0.29], "lengths_angstrom": {"Si2–Cl235": [3.08, 3.25, 3.06, 2.51, 2.06, 2.07, 2.09], "Si21–H236": [3.97, 3.96, 3.18, 2.68, 2.44, 2.16, 1.63], "Hf145–O210": [2.93, 2.85, 2.76, 2.77, 2.4, 2.37, 2.41], "Cl235–H236": [1.39, 1.31, 1.29, 1.33, 2.33, 2.75, 3.57]}}}, "hydrogen's_vibrations_in_r²SCAN": {"moving_atoms_with_all_others_held": ["H236"], "harmonic_modes_per_cm": {"start": [704, 993, 1583], "top": ["82i", 533, 2174], "end": [311, 430, 1283]}, "zero_point_energy_to_add_eV": {"barrier": {"H": -0.036, "D": -0.025}, "reverse_barrier": {"H": 0.042, "D": 0.03}, "reaction_energy": {"H": -0.078, "D": -0.055}}}, "electrons_in_HSE06": {"gap of Si, eV": 1.13, "start": {"iao_charges": {"Cl235": -0.21, "H236": 0.25, "Si2": 0.51}, "hirshfeld_spins": {"Si2": 0.52}, "localised orbitals over the valence edge of Si": [{"eV": 0.14, "spin": "up", "filling": 1.0, "largest_shares": {"Si2": 0.41, "Si9": 0.09}}]}, "top": {"iao_charges": {"Cl235": 0.01, "H236": 0.21, "Si2": 0.74}, "hirshfeld_spins": {"Si2": 0.04, "Si10": 0.04, "Si20": 0.03, "Si25": 0.03}}, "end": {"iao_charges": {"Cl235": -0.28, "H236": -0.07, "Si2": 0.82}, "hirshfeld_spins": {"H236": 0.18, "Si26": 0.15, "Si13": 0.12, "Si21": 0.11}, "localised orbitals over the valence edge of Si": [{"eV": 0.67, "spin": "down", "filling": 0.0, "largest_shares": {"H236": 0.19, "Si26": 0.13, "Si13": 0.1, "Si21": 0.08}}]}}, "ends_in_r²SCAN": {"start": [{"atom": "Cl235", "bonds_angstrom": {"H236": 1.385}}, {"atom": "H236", "bonds_angstrom": {"Cl235": 1.385}}, {"atom": "Si2", "bonds_angstrom": {"O117": 1.65, "Si9": 2.311, "Si10": 2.332}, "bond_angles_degrees": [107.4, 107.5, 115.5]}], "end": [{"atom": "Cl235", "bonds_angstrom": {"Si2": 2.088}}, {"atom": "H236", "bonds_angstrom": {"Si21": 1.632}}, {"atom": "Si2", "bonds_angstrom": {"O117": 1.643, "Cl235": 2.088, "Si10": 2.285, "Si9": 2.299}, "bond_angles_degrees": [94.7, 107.4, 108.7, 109.3, 113.9, 122.5]}]}, "near_atoms_in_r²SCAN_angstrom": {"start": {"H236": [1.22, 0.02, -1.25], "Cl235": [-0.05, -0.53, -1.13], "Si10": [-1.11, 1.41, 1.34], "Si13": [1.58, -1.52, 1.26], "Si21": [0.25, -0.05, 2.6], "Si2": [-2.73, 0.16, 0.22], "O124": [2.54, 0.47, -1.22], "O125": [0.35, 2.67, -1.64], "Si7": [-0.12, 3.05, -0.11], "Si6": [3.22, -0.21, 0.17], "Si5": [0.71, -3.41, -0.08], "O148": [-1.26, 0.64, -3.41], "O123": [0.19, -3.5, -1.62], "O117": [-3.82, 1.22, -0.43], "O210": [-2.17, -1.94, -2.48], "Si199": [2.97, 0.69, -2.8], "Si228": [-1.35, -1.01, -3.53], "O130": [1.63, 1.08, -3.61], "Hf225": [0.05, 2.33, -3.54], "Si9": [-3.91, -1.34, 1.53], "Si29": [1.61, 1.35, 3.97], "O180": [-0.18, -1.93, -4.07], "Si15": [1.5, 4.13, 1.28], "Si24": [2.94, 2.77, 2.59], "Si14": [4.4, 1.5, 1.24], "O213": [3.57, -0.66, -3.4], "Hf145": [-0.26, -3.9, -3.54], "Si3": [-4.7, 2.56, -0.07]}, "top, those over 0.1 Å from the start": {"H236": [0.0, 0.0, 0.0], "Cl235": [-0.85, -0.67, -0.77], "Si10": [-1.0, 1.59, 1.55], "Si21": [0.34, -0.02, 2.66], "Si2": [-2.69, 0.35, 0.62], "O125": [0.31, 2.59, -1.61], "O123": [0.23, -3.41, -1.64], "O117": [-3.62, 1.23, -0.38], "O210": [-2.12, -2.04, -2.63], "Si228": [-1.36, -1.06, -3.7], "O180": [-0.12, -1.93, -4.16]}, "end, those over 0.1 Å from the start": {"H236": [1.33, 0.76, 1.37], "Cl235": [-1.17, -0.73, -0.69], "Si10": [-1.09, 1.6, 1.52], "Si21": [0.4, 0.11, 2.54], "Si2": [-2.6, 0.26, 0.45], "O125": [0.3, 2.58, -1.6], "O148": [-1.23, 0.5, -3.43], "O117": [-3.63, 1.19, -0.42], "O210": [-2.0, -2.28, -2.87], "Si228": [-1.28, -1.11, -3.77], "Si29": [1.69, 1.43, 4.02], "O180": [-0.01, -1.92, -4.22], "Si3": [-4.63, 2.48, -0.06]}}, "other_routes_in_r²SCAN": ["Its top lies 0.98 eV under the given one's, and in it Si228–Cl235 also breaks and Cl235–H236 doesn't change as named."], "run_times": ["r²SCAN relaxation in our DFT code (234 atoms): 97 s on 16 vCPUs (AMD EPYC).", "r²SCAN single point with a search for lower states in our DFT code, 6 runs (233 to 235 atoms): 191 to 795 s each on 16 vCPUs (AMD EPYC, AMD EPYC 9755, Intel Xeon).", "sketches of the reaction's routes from a model of springs: 5 s on 2 vCPUs (AMD EPYC).", "searches for saddles and their ends with a learned potential, and not DFT (235 atoms): 67 s on one shared H100.", "r²SCAN single point in our DFT code, 8 runs (235 atoms): 65 to 316 s each on 16 vCPUs (AMD EPYC, Intel Xeon).", "r²SCAN relaxation of a reaction's end in our DFT code, 13 runs (233 to 235 atoms): 88 to 3,593 s each on 16 vCPUs (AMD EPYC, Intel Xeon).", "search of the reaction's routes with the learned potential PET-MAD (235 atoms): 931 s on 16 vCPUs (Intel Xeon).", "r²SCAN relaxation of a reaction's end in our DFT code (235 atoms): 17 s on one H100.", "r²SCAN elastic band in our DFT code, 2 runs (235 atoms): 1,614 to 4,745 s each on 32 vCPUs (AMD EPYC, Intel Xeon).", "HSE06 single point with a search for lower states in our DFT code, 6 runs (233 to 235 atoms): 40 to 69 s each on one H100.", "HISS single point with a search for lower states in our DFT code, 6 runs (233 to 235 atoms): 58 to 89 s each on one H100.", "RPBE single point with a search for lower states in our DFT code, 6 runs (233 to 235 atoms): 98 to 375 s each on 16 vCPUs (AMD EPYC, AMD EPYC 9755, Intel Xeon 6975P-C).", "r²SCAN+rVV10 single point with a search for lower states in our DFT code, 6 runs (233 to 235 atoms): 193 to 682 s each on 16 vCPUs (AMD EPYC, AMD EPYC 9755).", "LC-ωPBE single point with a search for lower states in our DFT code, 6 runs (233 to 235 atoms): 96 to 222 s each on one H100.", "r²SCAN displacements of hydrogen in our DFT code, 3 runs (235 atoms): 336 to 580 s each on 16 vCPUs (AMD EPYC, Intel Xeon 6975P-C)."]}